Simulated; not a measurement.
{"fragment": "NH2NH", "formula": "H3N2", "face": "Ir(211)", "about": "Part of a network of reactions for the thermal atomic layer deposition of Ir on itself. The slab was cut from the crystal at rev-vdW-DF2's lattice (a = 3.859 Å), and is 8.5 Å thick, with its lowest 50% of atoms held. It has (111) terraces three atoms wide, between (100) steps. In rev-vdW-DF2's tests of this slab with Cl, CO and an adatom, a finer k-mesh than the energies' moved an energy of adsorption by up to 0.008 eV (0.4%), a wider cell (where the site was the same) by 0.009 eV (0.5%), and more held layers by 0.02 eV (1.2%), where the percentages are of those energies' mean size.", "method": "Plane-wave PAW DFT. rev-vdW-DF2 made the structures and vibrations, from starts that learned potentials proposed, and r²SCAN+rVV10, optB88-vdW and RPBE are single points on those structures. optB88-vdW is close kin to rev-vdW-DF2, so their agreement shows little, and RPBE has no dispersion, so it binds large fragments too weakly. A star marks what is adsorbed. Each fragment is alone in its cell on a clean face, where a film that grows is crowded and rough. Energies are electronic, with no zero-point energy unless they say so. The slab is Ir72, with its lowest 36 atoms held, in a cell of 1.09 nm² by 25 Å, with a dipole correction. Its k-mesh is 2×2 shifted for structures and 3×3 shifted for energies, which are extrapolated from a Gaussian smearing of 0.2 eV. Each energy had a search for lower electronic states. rev-vdW-DF2's also tested for a magnet, and the other methods have spin only where it found one. Free molecules and solids were relaxed in rev-vdW-DF2 too, in cells and meshes of their own, and each method has one cutoff for them and the slab. Atoms count as bonded within 1.22 times the sum of their covalent radii plus 0.1 Å, and hollows of different stacking aren't told apart. Wavenumbers are with the slab held still, so by the reduced mass the stretch of a bond to one of its atoms is too low, by up to about half where that atom is much the lighter.", "search": "The learned potential PET-MAD relaxed 40 starts, which were made by docking it at random sites. It then tried 16 changes to the lowest. Another learned potential relaxed 96 more starts. DFT relaxed 5 of the proposed structures.", "known_errors": ["Against 9 binding energies of H, O and small molecules on Ru, Rh and Ir, derived from measurements, the mean absolute error was 0.33 eV (29% of the mean size) in rev-vdW-DF2, 0.49 (43%) in r²SCAN+rVV10, 0.33 (29%) in optB88-vdW and 0.29 (25%) in RPBE. In rev-vdW-DF2, all of them were too strong. RPBE's error is mostly that of NH₃ and two alkanes, which it binds too weakly or not at all. In rev-vdW-DF2, 7 differences between them of over 0.2 eV (0.61 on average) were 25% off, and 100% had the right sign. So rev-vdW-DF2 missed our pass mark (0.2 eV and 25%, with differences under 50% off and 85% right in sign). Trends between faces are barely tested. No measured case had a halogen, a precursor or a large ligand, or was on Mo or a compound.", "A random 75 early fragments were searched again, about three times as hard and from another seed. In rev-vdW-DF2 that found a state over 0.1 eV lower (3% of a mean formation energy) in 6 of them, by at most 0.8 eV. The larger ones among them had had about 50 to 65 starts on PET-MAD, where later ones have 112."], "formation_energy_eV": {"reaction": "2 NH3(g) → NH2NH* + 1.5 H2(g)", "rev-vdW-DF2": 0.06, "r²SCAN+rVV10": -0.01, "optB88-vdW": 0.1, "RPBE": 1.05, "range": "1.06 eV, 348% of their mean size (0.11 eV without RPBE)", "signs": "too near zero to tell"}, "in_rev-vdW-DF2": {"bonded": "N to 2 Ir; N to 1 Ir", "bonds_to_the_slab_Å": {"N1–Ir(s)": [2.1, 2.1], "N3–Ir(s)": [2.17]}, "own_bonds_Å": {"N1–H2": 1.03, "N1–N3": 1.47, "N3–H4": 1.03, "N3–H5": 1.03}, "bader_charge_e": -0.15, "bader_charges_e": {"N1": -0.67, "H2": 0.38, "N3": -0.66, "H4": 0.4, "H5": 0.4}, "work_function_eV": {"clean": 5.53, "with_it": 4.5}, "d_band_centre_of_the_bonded_atoms_when_clean_eV": -2.03, "largest_move_of_a_slab_atom_Å": 0.06, "wavenumbers_cm-1": "220 225 359 394 515 665 718 839 1042 1181 1267 1533 3256 3325 3358", "poses_and_their_eV_above_it_on_the_structures_mesh": [["N to 2 Ir; N to 1 Ir", 0.0], ["N to 1 Ir (×2)", 0.0], ["N to 2 Ir", 0.13], ["N to 2 Ir; N to 1 Ir", 0.22]], "structure_Å": "N1 0.00 0.00 1.52; H2 0.22 0.27 2.49; N3 -0.93 -1.14 1.47; H4 -1.83 -0.90 1.90; H5 -0.51 -1.97 1.90; Ir(s) -0.69 1.33 0.05; Ir(s) 1.44 -0.41 0.05; Ir(s) -1.03 -1.25 -0.69"}, "run_times": ["a search for a fragment's poses with the learned potential PET-MAD (77 atoms): 147 s on 16 vCPUs (Intel Xeon).", "relaxations with a learned potential, and not DFT (77 atoms): 16 s on one shared H100.", "rev-vdW-DF2 relaxation of a slab, 6 runs (72 to 77 atoms): 37 to 400 s each on 16 vCPUs (AMD EPYC, Intel Xeon).", "rev-vdW-DF2 single point on a slab, with a search for lower electronic states, 4 runs (72 to 77 atoms): 23 to 320 s each on 16 vCPUs (AMD EPYC).", "r²SCAN+rVV10 single point on a slab, with a search for lower electronic states, 2 runs (72 to 77 atoms): 120 to 583 s each on 16 vCPUs (AMD EPYC, Intel Xeon).", "optB88-vdW single point on a slab, with a search for lower electronic states, 2 runs (72 to 77 atoms): 48 to 84 s each on 16 vCPUs (AMD EPYC, Intel Xeon).", "RPBE single point on a slab, with a search for lower electronic states, 2 runs (72 to 77 atoms): 37 to 50 s each on 16 vCPUs (AMD EPYC, Intel Xeon).", "rev-vdW-DF2 force constants of an adsorbate by finite differences in the DFT code (77 atoms): 441 s on 16 vCPUs (AMD EPYC)."]}